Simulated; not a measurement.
{"formula": "Sb2S3", "space_group": "P-1", "property": "point defect", "of": {"defect": "Al on Sb's site", "site_is_one_of": [["Sb", "2i", 0.0624, 0.1378, 0.1507], ["Sb", "2i", 0.1632, 0.8184, 0.3454], ["Sb", "2i", 0.42, 0.6965, 0.6632], ["Sb", "2i", 0.3882, 0.3664, 0.8343]]}, "method": {"name": "HSE06 supercell at one k-point, with the atoms held where r²SCAN+rVV10 left them after a search in PBEsol, and corrected for its size", "program": "VASP 6.6.1, with our DFT code for the band gap and the permittivities, and pydefect 0.10.1 for the correction"}, "notes": ["Only the nearest neighbours are listed, so longer bonds may be left out.", "The remaining notes are on the crystal's structure and ground state.", "The gap in r²SCAN+rVV10 is typically 20 to 30% too narrow, by our tests."], "caution": "Some of these results are doubtful; see the notes after them.", "structure": {"cell": {"a": 6.211, "b": 8.804, "c": 10.501, "alpha": 100.19, "beta": 97.85, "gamma": 89.09}, "sites": [["Sb", "2i", 0.0624, 0.1378, 0.1507], ["Sb", "2i", 0.1632, 0.8184, 0.3454], ["Sb", "2i", 0.42, 0.6965, 0.6632], ["Sb", "2i", 0.3882, 0.3664, 0.8343], ["S", "2i", 0.0593, 0.0904, 0.3766], ["S", "2i", 0.0383, 0.27, 0.8752], ["S", "2i", 0.2321, 0.394, 0.2366], ["S", "2i", 0.2777, 0.4308, 0.6141], ["S", "2i", 0.3106, 0.7678, 0.8841], ["S", "2i", 0.4879, 0.892, 0.2608]], "relaxed_in": "r²SCAN+rVV10", "starting_structure": "a guess, made by putting other elements into another crystal's structure, and relaxing or resizing it with learned potentials"}, "values": {"host_band_gap_eV": 2.44, "stable_charges": [0, -1, -2], "further_charges_may_be_stable": true, "transition_levels": [{"charges": "0/-1", "above_valence_band_eV": 1.56, "below_conduction_band_eV": 0.88}, {"charges": "-1/-2", "above_valence_band_eV": 2.42, "below_conduction_band_eV": 0.02}]}, "ground_state": {"method": "r²SCAN+rVV10", "program": "our DFT code", "energy_above_hull_meV_per_atom": 39, "magnetic_order": "none"}, "notes_on_the_results": {"notes": ["Charges from 0 to −2 were calculated, in a supercell of 60 atoms whose images lie 10.9 Å apart. There, at one mean-value k-point, away from Γ, VASP relaxed ten defect structures with PBEsol, and then, with r²SCAN+rVV10, the best at each charge that the defect held. A relaxation stops, often at its first step in the second functional, once it is predicted to gain under 4 meV more in the first or 8 meV in the second, and that gain is counted. One that runs out of steps may have up to 50 meV left. The size correction (after Kumagai and Oba) uses a static permittivity of 8.0 to 12.2 by axis. Of the four sites that Sb has, only three were calculated.", "VASP then ran HSE06 on three of the defect's structures and on the perfect cell, with the atoms held. Those are the states that were stable in r²SCAN or might become so, and the hybrid hasn't tested any other charge. The valence-band top is the perfect cell's highest level, moved by r²SCAN's step from its k-point to the true top, and the gap of 2.4 eV is HSE06's by our DFT code. These values leave out spin–orbit coupling, which narrows the ground state's gap by 0.03 eV.", "As the Fermi level rises through the gap, the defect's charge goes from 0 to −1, then −2. (0/−1) lies 1.56 eV above the valence-band top and 0.88 eV below the conduction-band bottom. (−1/−2) lies 2.42 eV above the valence-band top and 0.02 eV below the conduction-band bottom. No positive state was found to be stable in the gap.", "Counting from the valence-band top, the study from r²SCAN+rVV10's energies, in the same gap, has (0/−1) at 1.49 eV; (−1/−2) at 2.23 eV.", "At a charge of −2, it has 3 S at 2.28 Å, where Sb had 3 S at 2.46 Å, and one Sb atom has moved 1.0 Å towards the defect's site. At a charge of −1, with one unpaired electron and 71% of the atoms' spin on one Sb, it has 4 S at 2.24 to 2.26 Å, where Sb had 3 S at 2.46 Å, and lies 0.7 Å off the site, and one S atom has moved 1.6 Å towards the defect's site. At a charge of 0, it has 4 S at 2.22 to 2.45 Å, where Sb had 3 S at 2.46 Å, and lies 0.8 Å off the site, and 3 S atoms have moved 0.7 to 0.9 Å off their sites.", "It didn't settle on every site, so a lower one may have been missed. No run was made at a positive charge, since the search stops where PBEsol shows no level of the defect's own for more holes, so such a state isn't ruled out. That near the conduction-band bottom, and at so high a charge, (−1/−2) may not lie in the gap at all, given the error of the correction for the cell's size.", "HSE06 often makes so wide a gap too narrow, by a few tenths of an eV or, in the widest, by over 2 eV, so levels may lie further from one edge or both than is given, and one just inside the true gap may be missed.", "The remaining notes are on the crystal's structure and ground state.", "The crystal lies 39 meV per atom above another structure of this formula, one from the Materials Project in space group Pnma, whose strongest bonds, judged by their lengths, form chains."], "on_the_method": {"known_error": "This sort of defect wasn't checked systematically, but donors' levels deeper than 0.1 eV were 0.3 eV from measured ones on average, and anion vacancies' 0.5 eV."}}, "run_times": {"this_property": ["Our DFT code, r²SCAN single point (20 atoms, 24 k-points): 18 s on 4 vCPUs (AMD EPYC).", "Our DFT code, r²SCAN single point (20 atoms, 72 k-points): 14 s on 16 vCPUs (AMD EPYC).", "Our DFT code, r²SCAN single point with band energies, 3 runs (20 atoms, 24 k-points): from 9 s (bands at 15 k-points) to 14 s (bands at 45 k-points) on 16 vCPUs (AMD EPYC), summing to 36 s.", "Our DFT code, HSE06 single point with band energies (20 atoms, 24 k-points, bands at 4 k-points): 4.2 min on 32 vCPUs (AMD EPYC).", "Our DFT code, r²SCAN single point with band energies (20 atoms, 40 k-points, bands at 4 k-points): 11 s on 16 vCPUs (AMD EPYC).", "Our DFT code, r²SCAN DFPT Γ-point phonons, permittivity and Born charges with their ground state (20 atoms, 36 k-points, further k-points of its own for the field's response): 2.2 min on 16 vCPUs (AMD EPYC).", "pydefect, finite-size charge corrections, 11 runs: 2 to 3 s each on 4 vCPUs, summing to 27 s.", "Its runs, timed or not, include those on the perfect crystal, and the semilocal search for the defect's structures."]}}